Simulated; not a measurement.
{"formula": "SrGa2Cl8", "space_group": "P2/c", "property": "electric field gradients and quadrupole couplings", "method": {"name": "r²SCAN+rVV10", "program": "dft", "known_error": "In our tests on 74 crystals, 83 quadrupole couplings of various elements lay typically 10% from the measured ones, and within 25% four times in five, though small ones can be far off."}, "notes": ["The gradients are for atoms at rest. Vzz is the tensor's principal value of largest size. A coupling is the size of eQVzz/h, for the isotope's tabulated quadrupole moment Q (Stone, IAEA, INDC(NDS)-0833, 2021). A site's number counts its element's sites in the structure's order.", "The remaining notes are on the crystal's structure and ground state.", "The gap of a halide in r²SCAN+rVV10 is typically 25 to 35% too narrow, by our tests."], "values": {"sites": {"Sr": {"Vzz_1e21_V_per_m2": -1.19, "asymmetry": 0.69, "isotope": "87Sr", "quadrupole_coupling_size_MHz": 8.8, "highest_NQR_line_MHz": 1.41}, "Ga": {"Vzz_1e21_V_per_m2": -1.7, "asymmetry": 0.46, "isotope": "69Ga", "quadrupole_coupling_size_MHz": 7.04, "highest_NQR_line_MHz": 3.64}, "Cl1": {"Vzz_1e21_V_per_m2": 16.2, "asymmetry": 0.24, "Vzz_axis": "towards a neighbouring Ga", "isotope": "35Cl", "quadrupole_coupling_size_MHz": 31.9, "highest_NQR_line_MHz": 16.1}, "Cl2": {"Vzz_1e21_V_per_m2": 17.3, "asymmetry": 0.16, "Vzz_axis": "towards a neighbouring Ga", "isotope": "35Cl", "quadrupole_coupling_size_MHz": 34.2, "highest_NQR_line_MHz": 17.2}, "Cl3": {"Vzz_1e21_V_per_m2": 17.9, "asymmetry": 0.24, "Vzz_axis": "towards a neighbouring Ga", "isotope": "35Cl", "quadrupole_coupling_size_MHz": 35.4, "highest_NQR_line_MHz": 17.9}, "Cl4": {"Vzz_1e21_V_per_m2": 16.5, "asymmetry": 0.3, "Vzz_axis": "towards a neighbouring Ga", "isotope": "35Cl", "quadrupole_coupling_size_MHz": 32.7, "highest_NQR_line_MHz": 16.6}}}, "structure": {"cell": {"a": 6.696, "b": 6.976, "c": 12.892, "beta": 92.33}, "sites": [["Sr", "2e", 0, 0.1748, 0.25], ["Ga", "4g", 0.18, 0.2536, 0.9131], ["Cl", "4g", 0.1289, 0.1637, 0.6197], ["Cl", "4g", 0.231, 0.3357, 0.0755], ["Cl", "4g", 0.2694, 0.4964, 0.3242], ["Cl", "4g", 0.3534, 0.002, 0.8695]], "relaxed_in": "r²SCAN+rVV10", "starting_structure": "a guess, made by putting other elements into another crystal's structure, and relaxing or resizing it with learned potentials"}, "ground_state": {"method": "r²SCAN+rVV10", "program": "dft", "energy_above_hull_meV_per_atom": 0, "magnetic_order": "none"}, "notes_on_the_results": {"notes": ["By Löwdin's projections, Cl2's p orbital along the axis of Vzz holds 1.61 electrons, and the two across it 1.89 each on average; Cl3's p orbital along the axis of Vzz holds 1.61 electrons, and the two across it 1.90 each on average; Cl4's p orbital along the axis of Vzz holds 1.62 electrons, and the two across it 1.89 each on average. These counts move charge from anions to cations, so they compare only between sites with like neighbours, and to about 0.03 electron. In our tests such counts followed large changes of a gradient, but not always those of about 10%."]}, "run_times": {"this_property": ["r²SCAN+rVV10 single point with electric field gradients (22 atoms, 64 k-points): 24 s on 16 vCPUs (Intel Xeon).", "r²SCAN+rVV10 single point (22 atoms, 64 k-points): 22 s on 16 vCPUs (Intel Xeon).", "Together these used 12 vCPU-minutes."]}}